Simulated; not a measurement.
{"formula": "CuC3NH4I", "space_group": "P-1", "property": "point defect", "of": {"defect": "H vacancy", "site": ["H", "2i", 0.2705, 0.4176, 0.032]}, "method": {"name": "HSE06 supercell at one k-point, with the atoms held where r²SCAN+rVV10 left them after a search in PBEsol, and corrected for its size", "program": "VASP 6.6.1, with our DFT code for the band gap and the permittivities, and pydefect 0.10.1 for the correction"}, "notes": ["The remaining notes are on the crystal's structure and ground state.", "Another structure of this formula may hold other molecules, as an isomer does, and then isn't a form of the same compound.", "r²SCAN binds monovalent Cu in halides too weakly against divalent Cu and the metal, by 0.3 to 0.5 eV for each Cu atom in our tests against measurement. So it makes the real CuCl, CuBr and CuI unstable, and halides with less Cu too stable.", "r²SCAN+rVV10 puts Cu's and Ag's filled d levels too high, so such a compound's gap is typically 0.6 to 1.1 eV too narrow, and can close."], "caution": "Some of these results are doubtful; see the notes after them.", "values": {"host_band_gap_eV": 2.03, "stable_charges": [0, -1], "transition_levels": [{"charges": "0/-1", "above_valence_band_eV": 1.55, "below_conduction_band_eV": 0.48}]}, "structure": {"cell": {"a": 4.204, "b": 7.983, "c": 8.173, "alpha": 111.43, "beta": 102.87, "gamma": 93.07}, "sites": [["N", "2i", 0.1155, 0.1502, 0.1651], ["H", "2i", 0.1502, -0.0078, 0.7299], ["H", "2i", 0.2705, 0.4176, 0.032], ["H", "2i", 0.3819, 0.6455, 0.8532], ["H", "2i", 0.5077, 0.2731, 0.9037], ["Cu", "2i", 0.2769, 0.3587, 0.404], ["C", "2i", 0.0817, 0.9958, 0.8513], ["C", "2i", 0.1998, 0.1461, 0.0137], ["C", "2i", 0.4131, 0.3055, 0.0239], ["I", "2i", 0.1716, 0.6832, 0.407]], "relaxed_in": "r²SCAN+rVV10", "starting_structure": "a measured one from the Crystallography Open Database"}, "ground_state": {"method": "r²SCAN+rVV10", "program": "our DFT code", "energy_above_hull_meV_per_atom": 189, "magnetic_order": "none"}, "notes_on_the_results": {"notes": ["Charges from +3 to −1 were calculated, in a supercell of 100 atoms whose images lie 10.3 Å apart. There, at one mean-value k-point, away from Γ, VASP relaxed nine defect structures with PBEsol, and then, with r²SCAN+rVV10, the best at each charge that the defect held. A relaxation stops, often at its first step in the second functional, once it is predicted to gain under 4 meV more in the first or 8 meV in the second, and that gain is counted. One that runs out of steps may have up to 50 meV left. The size correction (after Kumagai and Oba) uses a static permittivity of 4.2 to 5.9 by axis. Of three sites it is on the one that is lowest at a charge of +1, by 0.46 and 0.79 eV in PBEsol. Its other charges were started only there, and on another site its levels may differ. Of the four sites that H has, only three were calculated.", "VASP then ran HSE06 on two of the defect's structures and on the perfect cell, with the atoms held. Those are the states that were stable in r²SCAN or might become so, and the hybrid hasn't tested any other charge. The valence-band top is the perfect cell's highest level, moved by r²SCAN's step from its k-point to the true top, and the gap of 2.0 eV is HSE06's by our DFT code. These values leave out spin–orbit coupling, which narrows the ground state's gap by 0.06 eV.", "As the Fermi level rises through the gap, the defect's charge goes from 0 to −1. (0/−1) lies 1.55 eV above the valence-band top and 0.48 eV below the conduction-band bottom. No positive state was found to be stable in the gap.", "Counting from the valence-band top, the study from r²SCAN+rVV10's energies, in the same gap, has (0/−1) at 1.58 eV. Not all of that study's levels are settled.", "At a charge of 0, with one unpaired electron and 61% of the atoms' spin on two C and one N, its nearest C (at first 1.09 Å away) moves about 0.05 Å outwards. At a charge of −1, its nearest C (at first 1.09 Å away) moves about 0.15 Å outwards.", "The remaining notes are on the crystal's structure and ground state.", "Its volume ends 6% smaller than in the measured structure from which it began. The calculation leaves out thermal and zero-point expansion.", "Another structure of this formula, a measured one (COD 7217320) in space group Pcca, lies 5 meV per atom below the crystal."], "on_the_method": {"known_error": "This sort of defect wasn't checked systematically, but donors' levels deeper than 0.1 eV were 0.3 eV from measured ones on average, and anion vacancies' 0.5 eV."}}, "run_times": {"this_property": ["Our DFT code, r²SCAN single point (20 atoms, 48 k-points): 27 s on 4 vCPUs (Intel Xeon).", "Our DFT code, r²SCAN single point (20 atoms, 168 k-points): 22 s on 16 vCPUs (Intel Xeon).", "Our DFT code, r²SCAN single point with band energies, 4 runs (20 atoms): from 8 s (48 k-points, bands at 30 k-points) to 12 s (48 k-points, bands at 170 k-points) on 16 vCPUs (Intel Xeon), summing to 41 s.", "Our DFT code, HSE06 single point with band energies (20 atoms, 72 k-points, bands at 6 k-points): 5.3 min on 16 vCPUs (Intel Xeon).", "Our DFT code, r²SCAN DFPT Γ-point phonons, permittivity and Born charges with their ground state (20 atoms, 112 k-points, further k-points of its own for the field's response): 2.0 min on 16 vCPUs (Intel Xeon).", "pydefect, finite-size charge corrections, 10 runs: 2 to 3 s each on 4 vCPUs, summing to 22 s.", "Its runs, timed or not, include those on the perfect crystal, and the semilocal search for the defect's structures."]}}